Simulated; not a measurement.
{"formula": "LuNbO4", "space_group": "C2/c", "property": "barrier to an ion's migration", "of": {"ion": "O", "charge": -2, "mechanism": "vacancy", "path": "the easiest"}, "method": {"name": "r²SCAN in a supercell, on paths from nudged elastic bands in the learned potential PET-MAD", "program": "The DFT code, with UPET 0.3.1 and ASE 3.30 for the paths", "known_error": "For doubly charged ions in crystals without moments we have compared only four barriers with measurements, which plain r²SCAN missed by 0.1 to 0.3 eV, three of them too low."}, "notes": ["The barrier is the least energy, above the lowest form of one isolated vacancy, at which the hops that were found join into an endless path. The energy to make the vacancy, its binding to other defects, and zero-point motion are left out.", "The supercell has 72 atoms and repeats every 10.0 Å, with the crystal's lattice held. The vacancy is made by removing O²⁻, against a uniform background charge, so no polaron goes with it.", "The potential's own values come from structures that the learned potential PET-MAD relaxed and DFT didn't. The potential was trained on r²SCAN, and has no notion of charge.", "Within one search, any second potential only recalculates the energies, with no atom moved, and its figures aren't given here.", "An element's sites are numbered in the order in which the structure lists them.", "Fixed settings of the search for hops, unless a run says otherwise: BFGS relaxes the defect's forms to 0.015 eV/Å or for 150 steps, whichever comes first. A band starts with 5 to 9 images between its ends, and has springs of 1 eV/Å² and the improved tangent. FIRE moves it to 0.3 eV/Å or for 25 steps, and then, with its top image climbing and looser limits for the others, to 0.04 eV/Å or for 80 steps. A band that passes a resting place is split there. A top image that hasn't settled is then moved on its own, by BFGS. A hop is given up if its ends relax to other places, if over 0.12 eV/Å is left on its top image, or if an atom jumps over 2.2 Å between images. In a larger cell BFGS relaxes each form and saddle to 0.01 eV/Å or for 110 steps, with a saddle kept from moving along its band. Any band still running 120 minutes into the search is stopped, and so is any relaxation at 180 minutes.", "Fixed settings of DFT's correction of a hop: it takes up to 10 quasi-Newton steps, which start from the potential's force constants and move no atom over 0.2 Å. They end once the next is predicted to change the energy by under 0.02 eV, or 0.06 after the last that is allowed, and that change is added. A saddle whose first forces reach 0.15 eV/Å (rms) is also tested by a step off it, if any step is left.", "The remaining notes are on the crystal's structure and ground state.", "In a wide-gap oxide of Ti, V, Nb, Ta, Mo or W, the gap in r²SCAN is typically 0 to 15% below the measured edge of absorption, by our tests."], "caution": "Some of these results are doubtful; see the notes after them.", "structure": {"cell": {"a": 7.014, "b": 10.833, "c": 5.054, "beta": 132.17}, "sites": [["Lu", "4e", 0, 0.1282, 0.25], ["Nb", "4e", 0, 0.6097, 0.25], ["O", "8f", 0.1651, 0.2881, 0.6631], ["O", "8f", 0.2499, 0.0324, 0.793]], "relaxed_in": "r²SCAN", "starting_structure": "a calculated one from the Materials Project"}, "values": {"barrier_eV": 0.55, "path_crosses_the_crystal": "along c", "hops_calculated_in_DFT": [{"between": "O2 and O2", "length_Å": 2.71, "saddle_above_the_lowest_form_eV": 0.39}, {"between": "O2 and O2", "length_Å": 2.62, "direction": "in the bc plane", "saddle_above_the_lowest_form_eV": 0.55}, {"between": "O1 and O2", "length_Å": 2.69, "saddle_above_the_lowest_form_eV": 0.79}], "energy_above_the_lowest_form_eV": {"O1": 0.0, "O2": 0.03}, "neighbours_of_the_moving_ion": {"at_the_limiting_saddle": "1 Nb at 1.92 Å and 2 Lu at 2.21 to 2.58 Å", "nearest_other_atom_there": "O at 2.58 Å", "nearest_Nb_there_had_they_not_moved": "1.79 Å", "nearest_Nb_when_it_is_on_its_lattice_site": "1 at 1.92 Å"}, "by_the_learned_potential_alone": {"barrier_without_size_correction_eV": null, "energies_along_the_limiting_hop_without_size_correction_eV": [0.0, 0.15, 0.49, 0.59, 0.42, 0.17, 0.0], "limiting_hop_bows_by_Å": 0.0}}, "ground_state": {"method": "r²SCAN", "program": "dft", "energy_above_hull_meV_per_atom": 0, "magnetic_order": "none"}, "notes_on_the_results": {"notes": ["As the potential relaxes it in this supercell, without DFT, the vacancy is lowest at O2. It is 0.06 eV higher at O1.", "The barrier isn't corrected for the strain between the defect and its periodic copies, which is often worth 0.1 eV. The potential's correction, from a cell of 288 atoms (14.8 Å), wasn't applied, since its energies, on structures that it relaxed and DFT didn't, shift there against each other by up to 0.36 eV, which is more than strain would explain, so the cell's size may matter more than usual. By a sum over point charges, the charge's interaction with its copies makes the barrier too high by about 0.4 eV divided by the static permittivity, which wasn't calculated.", "On the potential's vacancy and saddle, r²SCAN found forces of 0.21 eV/Å (rms). Relaxing them in r²SCAN moved atoms by up to 0.26 Å. That took 1 step for the vacancy and 3 steps for the saddle.", "Joining hops into one network in all three directions takes 0.79 eV, by a calculation that rests partly on structures which only the potential relaxed.", "The potential's own barrier has no value, since the top of a hop that may decide the barrier changes from 0.59 to 0.41 eV between supercells of 72 and 288 atoms. Taken as they stand, its energies give 0.59 eV in this supercell.", "The search follows a limited number of forms and hops, and can miss a lower path. Of 17 candidate hops, 9 were followed to a saddle, and 1 of those proved to be several hops in a row."]}, "run_times": {"this_property": ["The learned potential PET-MAD, relaxations and nudged elastic bands for a vacancy's hops (71 atoms, at least 9 paths, minima and saddles relaxed again with 287 atoms): 7.2 min on 16 vCPUs (Intel Xeon).", "The learned potential PET-MAD, finite-difference Hessian to precondition DFT's steps, 5 runs (71 atoms): 50 to 63 s each on 4 vCPUs (AMD EPYC), summing to 4.7 min.", "r²SCAN single point, 16 runs (71 atoms, 1 k-point, charged cell): 15 to 24 s each on 4 vCPUs (AMD EPYC), summing to 5.3 min.", "Together these used 2.6 vCPU-hours."]}}